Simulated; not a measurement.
{"formula": "MgSe", "space_group": "Fm-3m", "property": "point defect", "of": {"defect": "interstitial H"}, "method": {"name": "r²SCAN supercell at one k-point, searched from several starting structures in PBEsol, corrected for its size, and set against HSE06's band edges", "program": "VASP 6.6.1, with our DFT code for the band edges and the permittivity, and pydefect 0.10.1 for the correction", "known_error": "This sort of defect wasn't checked systematically, but donors' levels deeper than 0.1 eV were 0.4 eV from measured ones on average, and anion vacancies' 0.6 eV; formation energies were 0.5 eV off for Schottky and Frenkel pairs, nearly all in halides, and a like calculation of neutral oxygen vacancies was 0.8 eV off."}, "notes": ["Charges from +1 to −1 were calculated, in a supercell of 54 atoms whose images lie 11.6 Å apart. There, at one mean-value k-point, away from Γ, VASP relaxed nine defect structures with PBEsol, and then, with r²SCAN, the best at each charge that the defect held. A relaxation stops, often at its first step in the second functional, once it is predicted to gain under 4 meV more in the first or 8 meV in the second, and that gain is counted. One that runs out of steps may have up to 50 meV left. The size correction (after Kumagai and Oba) uses a static permittivity of 17.2.", "Aligned by the mean electrostatic potential, HSE06's valence-band top lies 0.32 eV below r²SCAN's, and its conduction-band bottom 0.11 eV below r²SCAN's, whose gap is 2.44 eV with the supercell's settings. Unless it is said below, a deep level stays put while those edges move, so its depth changes by that edge's shift.", "H₂ is taken as no richer than at 1000 K and 1 bar, and all else is at 0 K.", "The remaining notes are on the crystal's structure and ground state.", "A real form can lie above another if it is made at high pressure or temperature. DFT can also misrank two forms, as r²SCAN puts rutile above anatase, and hcp Co above bcc.", "The gap in r²SCAN is typically 20 to 30% too narrow, by our tests."], "caution": "Some of these results are doubtful; see the notes after them.", "values": {"host_band_gap_eV": 2.66, "stable_charges": null, "transition_levels": [{"charges": "+1/0", "above_valence_band_eV": null, "below_conduction_band_eV": null}, {"charges": "0/-1", "above_valence_band_eV": null, "below_conduction_band_eV": null}], "formation_energy_with_fermi_level_at_valence_band_top_eV": {"+1": 0.68, "0": null, "-1": 5.23}, "formation_energy_with_fermi_level_in_mid_gap_eV": null, "growth_for_these_energies": {"favours_the_defect": "most", "chemical_potentials_from_elements_at_0_K_eV": {"H": -0.71}, "in_equilibrium_with": ["H₂ gas at 1000 K and 1 bar"]}, "unpaired_electrons": {"+1": 0, "0": 1, "-1": 0}}, "structure": {"cell": {"a": 5.473}, "sites": [["Mg", "4a", 0, 0, 0], ["Se", "4b", 0.5, 0.5, 0.5]], "relaxed_in": "r²SCAN", "starting_structure": "a measured one from the Crystallography Open Database"}, "ground_state": {"method": "r²SCAN", "program": "our DFT code", "energy_above_hull_meV_per_atom": 11, "magnetic_order": "none"}, "notes_on_the_results": {"notes": ["The charges' crossing (+1/−1) lies 2.28 eV above the valence-band top.", "At a charge of +1, it has 1 Se at 1.58 Å. At a charge of −1, it has 2 Mg at 1.75 to 1.86 Å. At a charge of 0 the defect has the localised electron. 29% of its orbital is on one Se, with 39% in all on two more Se and 22% on one H, up to 4.4 Å away. The first Se's bond to H, of 1.58 Å, lengthens by 0.59 Å, and its 6 bonds to Mg, of 2.81 to 3.00 Å, change by between −0.26 and +0.15 Å. The Se moves 0.32 Å relative to those neighbours.", "The following capture's numbers are only for information, and aren't settled, since the energy of one of its two charges isn't. At a charge of 0 the defect can capture a hole from the valence-band top, which frees 1.92 eV. The atoms then move, by 4.9 amu^½ Å in mass-weighted distance, and give 1.54 eV to phonons, so the emission peaks at 0.38 eV. Of that relaxation, 0.22 eV is the correction for the cell's size, mostly for the ions' polarisation beyond it. The motion and its forces are only those within the cell. By the forces that set off that motion, the phonons' mean energy is 46 meV, and so the Huang–Rhys factor is 34. That makes the band 0.63 eV wide at half its height in the cold, and 0.74 eV at 300 K. The two states' parabolas cross 0.02 eV up, which is the classical barrier to capture without light. Any error in HSE06's gap passes into these energies.", "At a charge of 0 the electron is loosely trapped. In our tests such ones came out up to 1.1 eV deeper than in HSE06, so that charge's energy and levels aren't settled. That charge may be the lowest in mid-gap, so the energy there isn't settled.", "These numbers aren't settled, and are only for information. The charges that came out stable are +1, 0 and −1. With the Fermi level at the valence-band top, the formation energy came out at 2.60 eV at a charge of 0. A localised carrier's energy is from an orbital of the distorted cell without it, and moves with its band edge from r²SCAN to HSE06. Counted from the valence-band top, the runs put the level (+1/0) at 1.92 eV and the level (0/−1) at 2.63 eV. In mid-gap the formation energy came out at 2.01 eV.", "Only the nearest neighbours are listed, so longer bonds may be left out. HSE06 often makes so wide a gap too narrow, by a few tenths of an eV or, in the widest, by over 2 eV, so levels may lie further from one edge or both than is given, and one just inside the true gap may be missed. The edges' error also passes into the formation energies of charged states, and of those with a shallow or localised carrier.", "The remaining notes are on the crystal's structure and ground state.", "The crystal lies 11 meV per atom above another structure of this formula, one from the Materials Project in space group P6_3mc."]}, "run_times": {"this_property": ["Our DFT code, r²SCAN single point (2 atoms, 6×6×6 k-mesh): 4 s on 4 vCPUs (AMD EPYC).", "Our DFT code, HSE06 single point with band energies (2 atoms, 6×6×6 k-mesh, bands at 1 k-point): 6 s on 16 vCPUs (AMD EPYC).", "Our DFT code, r²SCAN single point with band energies (2 atoms, 432 k-points, bands at 4 k-points): 6 s on 4 vCPUs (AMD EPYC).", "Our DFT code, r²SCAN DFPT Γ-point phonons, permittivity and Born charges with their ground state (2 atoms, 6×6×6 k-mesh, further k-points of its own for the field's response): 9 s on 4 vCPUs (Intel Xeon).", "pydefect, finite-size charge corrections, 15 runs: 2 to 3 s each on 4 vCPUs, summing to 40 s.", "Its runs, timed or not, include those on the perfect crystal, and any on an element, but not those behind its hull of competing phases."]}}